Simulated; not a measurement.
{"formula": "EuRh3Ge7", "space_group": "R-3c", "property": "orbital make-up of the electronic states", "method": {"name": "r²SCAN, with Löwdin's projections of the states", "program": "our DFT code", "known_error": "In our tests on 61 crystals, our DFT code and VASP agreed within 0.05 eV on a centre and 1 point on a share nine times in ten, but another choice of orbitals often changes a share by 10 to 60% of itself, and typically moves a centre by 0.1 eV, or by 0.3 for an early metal's d and 0.7 for a metal's p."}, "notes": ["Our DFT code projects the states on free atoms' orbitals, made orthogonal by Löwdin's method, and our own script averages over energy, so counts and shares are approximate.", "A shell's centre is the mean energy of the middle 80% of its filled states, over all its element's atoms, and its marks are the means around their 10% and 90% points. Its count includes its share of the bonds, so a formally empty shell has one too.", "Energies are from the Fermi level, and states are counted down to −12 eV, or −17 for Eu 5d, Ge 4s and Ge 4p. A shell may have gaps between its marks, so its centre is a mean and needn't be a level. Weight in a distant band can pull a mark far out, and the centre too.", "Densities of states are of both spins, and are converged to about 5%, except beside narrow peaks and in dips. Those at the Fermi level are averaged over about 0.1 eV, so beside a steep edge they take in its tail.", "The rest of the states lies in shells that aren't named, such as most elements' outer s, or in no orbital, as between the atoms. Most metals' empty p shells aren't projected on, so their neighbours' counts and shares take in part of that weight.", "The d shell of Eu is wide enough to take in part of the neighbours' states, so its weight in the filled states and at the Fermi level can be too high.", "These states are calculated without spin–orbit coupling, which would split Eu 4f.", "The remaining notes are on the crystal's structure and ground state.", "r²SCAN puts Eu's filled 4f levels too high, which narrows the gap of a compound of divalent Eu or closes it, and its volume can be 5% too small. It also binds trivalent Eu too weakly, by about 0.6 eV for each Eu atom beyond its usual error, in our test against measurement.", "r²SCAN can choose the wrong magnetic order in a metal."], "values": {"filled_shells": {"Eu 5d": {"electrons_per_atom": 1.9, "centre_eV": -3.93, "lower_mark_eV": -10.0, "upper_mark_eV": -0.7}, "Eu 4f": {"electrons_per_atom": 6.7, "centre_eV": -0.42, "lower_mark_eV": -0.8, "upper_mark_eV": -0.2}, "Rh 4d": {"electrons_per_atom": 8.3, "centre_eV": -2.97, "lower_mark_eV": -5.3, "upper_mark_eV": -1.4}, "Ge 4s": {"electrons_per_atom": 1.4, "centre_eV": -8.5, "lower_mark_eV": -11.8, "upper_mark_eV": -2.8}, "Ge 4p": {"electrons_per_atom": 2.5, "centre_eV": -3.8, "lower_mark_eV": -9.1, "upper_mark_eV": -0.8}}, "states_at_the_fermi_level_per_eV_per_atom": 0.41, "mean_states_per_eV_per_atom_in_ranges_from_the_fermi_level": {"−1.5 to 0 eV": 0.84, "−0.3 to 0 eV": 0.82, "0 to 0.3 eV": 0.2, "0 to 1.5 eV": 0.29}, "shares_at_the_fermi_level_percent": {"Eu 4f": 51, "Ge 4p": 25, "Rh 4d": 13, "Ge 4s": 5, "Eu 5d": 3, "the rest": 3}, "states_at_the_fermi_level_per_eV_per_atom_of_its_element": {"Eu 5d": 0.14, "Eu 4f": 2.26, "Rh 4d": 0.2, "Ge 4s": 0.03, "Ge 4p": 0.16}}, "structure": {"cell": {"a": 7.918, "c": 20.688}, "sites": [["Eu", "6b", 0, 0, 0], ["Rh", "18e", 0.3161, 0, 0.25], ["Ge", "6a", 0, 0, 0.25], ["Ge", "36f", 0.0134, 0.2084, 0.1359]], "relaxed_in": "r²SCAN", "starting_structure": "a calculated one from the Materials Project"}, "ground_state": {"method": "r²SCAN", "program": "our DFT code", "energy_above_hull_meV_per_atom": 25, "magnetic_order": "antiferromagnetic"}, "notes_on_the_results": {"notes": ["Within 1.5 eV of the Fermi level the density of states, per eV and atom and averaged over about 0.1 eV, is highest (1.78) at −0.40 eV. It stays above half of that from −0.68 to −0.18 eV. Within 1.5 eV of the Fermi level it is lowest (0.087) at +0.45 eV."]}, "run_times": {"this_property": ["Our DFT code, r²SCAN single point with density of states (22 atoms, 6×6×6 k-mesh, 10×10×10 k-mesh for the density of states, spin-polarised): 4.8 min on 16 vCPUs (AMD EPYC)."]}}